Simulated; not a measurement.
{"formula": "BaZn2Si2O7", "space_group": "Cmcm", "property": "lattice thermal conductivity", "of": {"temperature_K": 600}, "method": {"name": "the phonons' Boltzmann equation with three-phonon, four-phonon and isotope scattering, and wave-like tunnelling between branches, on forces from r²SCAN", "program": "The DFT code, phono3py 4.13 and FourPhonon 1.3, with our own scripts for the force constants", "known_error": "In our test of r²SCAN near 300 K on 7 crystals with such strongly damped phonons, it was typically a factor of 1.4 from the measured value, and mostly too low."}, "notes": ["The crystal is taken as perfectly ordered, and any mixing of its elements on one kind of site, as in a solid solution, would usually lower the conductivity, and greatly if their masses differ widely.", "The conductivity is a mean over directions, for the perfect lattice as it is at 0 K, whether or not that survives to this temperature.", "The force constants were fitted to the forces in 58 randomly displaced supercells, with Born charges found by perturbation theory with r²SCAN.", "The strongest bonds set the cubic forces' share, which says little of a loosely held atom.", "The carriers' medians are weighted by the heat that each mode carries, and that of the free path needn't be the product of the other two. These medians follow whichever modes still carry the heat, so more scattering can raise them.", "Branches are counted from the lowest at each wavevector.", "The phonons' mesh has 294 wavevectors, and a listed mode's share of the heat is that of all its equivalent wavevectors together. The modes nearest Γ also stand for the longer waves that the mesh misses, so their shares, and those of the lowest frequencies, depend on the mesh. The four-phonon rates are sampled at random, so the lifetime and share of a mode that is scattered mostly that way can be far off.", "Tunnelling between branches is in the conductivity, and is left out of the shares of the heat and of the medians.", "Wavevectors q are in the reciprocal axes of the conventional cell.", "The remaining notes are on the crystal's structure and ground state.", "The gap in r²SCAN is typically 20 to 30% too narrow, by our tests."], "caution": "Some of these results are doubtful; see the notes after them.", "structure": {"cell": {"a": 12.962, "b": 7.843, "c": 6.621}, "sites": [["Ba", "4c", 0, 0.2331, 0.25], ["Zn", "8e", 0.2747, 0, 0], ["Si", "8g", 0.1188, 0.796, 0.25], ["O", "4c", 0, 0.8807, 0.25], ["O", "8g", 0.1928, 0.9662, 0.25], ["O", "16h", 0.1318, 0.3104, 0.5444]], "relaxed_in": "r²SCAN", "starting_structure": "a calculated one from the Materials Project"}, "values": {"conductivity_W_per_m_K": 1.6, "conductivity_by_axis_W_per_m_K": {"a": 1.9, "b": 1.1, "c": 1.6}, "isotopically_pure_conductivity_W_per_m_K": 1.6, "conductivity_in_100_nm_grains_W_per_m_K": 1.4, "conductivity_by_axis_within_one_100_nm_grain_W_per_m_K": {"a": 1.7, "b": 0.99, "c": 1.4}, "frequency_below_which_heat_is_carried_in_100_nm_grains_cm-1": {"50%": 53, "90%": 175}, "percent_of_heat_by_the_lowest_three_branches_in_100_nm_grains": 58, "lattice_thermal_diffusivity_mm2_per_s": 0.6, "isochoric_heat_capacity_MJ_per_m3_K": 2.63, "heat_carriers": {"median_free_path_nm": 11, "median_speed_km_per_s": 2.3, "median_lifetime_ps": 4.0, "percent_of_heat_capacity_that_carries_half_the_heat": 0.55}, "frequency_below_which_heat_is_carried_cm-1": {"50%": 49, "90%": 154}, "percent_of_heat_by_frequency_cm-1": {"0 to 50": 50, "50 to 100": 29, "100 to 150": 11, "150 to 200": 4, "200 to 250": 0, "250 to 300": 1, "300 to 350": 0, "350 to 400": 0, "over 400": 5}, "percent_of_heat_by_branch": {"1": 20, "2": 31, "3": 14, "4": 2, "5": 2, "6": 3, "7 to 72": 27}, "modes_that_carry_the_most_heat": [{"branch": 2, "at": "q = (1/3, 0, 1/7)", "equivalent_wavevectors": 4, "frequency_cm-1": 32, "speed_km_per_s": 2.9, "lifetime_ps": 20, "percent_of_heat": 4.3}, {"branch": 3, "at": "q = (1/3, 0, 0)", "equivalent_wavevectors": 2, "frequency_cm-1": 53, "speed_km_per_s": 5.6, "lifetime_ps": 6.9, "percent_of_heat": 3.7}, {"branch": 2, "at": "q = (0, 1/7, 0)", "equivalent_wavevectors": 2, "frequency_cm-1": 16, "speed_km_per_s": 2.5, "lifetime_ps": 49, "percent_of_heat": 3.2}, {"branch": 2, "at": "q = (1/3, 0, 0)", "equivalent_wavevectors": 2, "frequency_cm-1": 30, "speed_km_per_s": 3.4, "lifetime_ps": 15, "percent_of_heat": 3.1}, {"branch": 2, "at": "q = (0, 0, 1/7)", "equivalent_wavevectors": 2, "frequency_cm-1": 25, "speed_km_per_s": 3.5, "lifetime_ps": 18, "percent_of_heat": 3.0}, {"branch": 2, "at": "q = (1/3, 1/7, 1/7)", "equivalent_wavevectors": 8, "frequency_cm-1": 34, "speed_km_per_s": 2.4, "lifetime_ps": 10, "percent_of_heat": 2.8}, {"branch": 2, "at": "q = (1/3, 1/7, 0)", "equivalent_wavevectors": 4, "frequency_cm-1": 33, "speed_km_per_s": 3.0, "lifetime_ps": 11, "percent_of_heat": 2.8}, {"branch": 1, "at": "q = (0, 0, 1/7)", "equivalent_wavevectors": 2, "frequency_cm-1": 19, "speed_km_per_s": 2.6, "lifetime_ps": 28, "percent_of_heat": 2.7}], "heat_capacity_weighted_anharmonic_linewidth_percent_of_frequency": 5.3, "cubic_forces_at_classical_thermal_displacements_percent_of_harmonic": 21, "four_phonon_percent_of_heat_carrying_phonons_scattering": 20, "tunnelling_percent_of_conductivity": 31}, "ground_state": {"method": "r²SCAN", "program": "dft", "energy_above_hull_meV_per_atom": 0, "magnetic_order": "none"}, "notes_on_the_results": {"notes": ["The conductivity would be 19% higher without four-phonon scattering, and unchanged in the relaxation-time approximation.", "Our own correction for the longest sound waves, which phono3py's mesh samples poorly, gives 12% of the conductivity.", "The grains' walls are taken to scatter every phonon. The conductivity in grains includes 0.48 W/(m K) of tunnelling, which was calculated again with the walls' scattering added to the modes' widths. The values by axis within one grain include tunnelling.", "Tunnelling isn't calculated again for the mean values without four-phonon scattering and with one isotope of each element, but is held at 0.48 W/(m K).", "By the fitted force constants, the lowest optical mode at Γ is 62 cm⁻¹, moving the atoms mostly along a, with 76% of its kinetic energy on Ba and 11% on Zn; and the lowest mode of the waves that double the cell, at q = (1/2, 1/2, 0), is 46 cm⁻¹, with 58% of its kinetic energy on Ba, 22% on Zn and 13% on O. A mode can be low because its atoms are heavy, so these shares needn't show which atom is held most loosely.", "At 600 K its phonons are strongly damped. Heat then also shifts their frequencies, which is left out, and can change the value by a third or more.", "A separate calculation of its harmonic spectrum, by frozen waves, found no imaginary mode at its own wavevectors."]}, "run_times": {"this_property": ["Drawing of randomly displaced supercells: 3 s on 4 vCPUs (AMD EPYC).", "r²SCAN single point, 60 runs: from 7 s (120 atoms, 2 k-points) to 36 s (120 atoms, 9 k-points) on 16 vCPUs, summing to 15 min.", "r²SCAN single point, 2 runs (72 atoms, 2 k-points): 13 to 14 s each on 4 vCPUs (AMD EPYC).", "r²SCAN DFPT permittivity and Born charges with their ground state (24 atoms, 36 k-points, further k-points of its own for the field's response): 14 s on 16 vCPUs (AMD EPYC).", "phono3py and FourPhonon, phonon Boltzmann transport with three-phonon scattering and randomly sampled four-phonon processes, after a fit of force constants to given forces (24 atoms, 294 three-phonon q-points): 4.6 min on 16 vCPUs (AMD EPYC).", "Together these used 5.3 vCPU-hours."]}}